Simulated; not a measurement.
{"formula": "TiAl3", "space_group": "I4/mmm", "property": "relaxed structure and ground state", "method": {"name": "LAK", "program": "VASP 6.6.1", "in_general": "The crystal is relaxed with density functional theory in VASP, a plane-wave PAW code, using LAK, a meta-GGA functional, with spin. DFT starts from a learned potential's guess (PET-MAD or PET-OMat) where that lies near the starting structure, and from the starting structure too where the guess goes far. A few collinear magnetic orders are tried wherever a moment survives, and the relaxation keeps the starting symmetry unless such an order lowers it. All this is at 0 K, for perfectly ordered crystals, without zero-point energy, spin–orbit coupling, a Hubbard U or long-range dispersion forces. VASP gives the energies, forces and stresses, and our own optimiser moves the atoms and the cell, with the stress corrected for the finite cutoff."}, "values": {"volume_Å3_per_atom": 15.8, "density_g_per_cm3": 3.38, "formation_energy_eV_per_atom": -0.43, "band_gap_eV": 0.0, "magnetic_order": "none"}, "structure": {"cell": {"a": 3.837, "c": 8.588}, "sites": [["Ti", "2a", 0, 0, 0], ["Al", "2b", 0, 0, 0.5], ["Al", "4d", 0, 0.5, 0.25]], "relaxed_in": "LAK", "starting_structure": "a calculated one from the Materials Project", "before_relaxation": {"space_group": "I4/mmm", "cell": {"a": 3.822, "c": 8.561}, "sites": [["Ti", "2a", 0, 0, 0], ["Al", "2b", 0, 0, 0.5], ["Al", "4d", 0, 0.5, 0.25]]}}, "notes_on_the_results": {"notes": ["Relaxed TiAl₃: space group I4/mmm, 4 atoms in the primitive cell, 15.80 Å³ per atom, 3.38 g/cm³", "Neighbours: Ti has 12 Al (4 at 2.71 and 8 at 2.88 Å) [cuboctahedron]. Al1 has 4 Ti at 2.71 Å and 8 Al at 2.88 Å [cuboctahedron]. Al2 has 8 Al (4 at 2.71 and 4 at 2.88 Å) and 4 Ti at 2.88 Å [cuboctahedron]. The shortest Ti–Ti distance is 3.84 Å.", "Formation energy: −0.430 eV per atom, from ω-Ti (space group P6/mmm, ferrimagnetic in LAK, unlike the real metal; LAK puts this form 16 meV per atom lower than hcp Ti) and fcc Al (space group Fm-3m).", "Magnetism: no moments survive from a start with parallel spins.", "Band gap (LAK): none, so it is a metal. The density of states at the Fermi level, averaged over about 0.1 eV, is 0.39 per eV per atom."]}, "run_times": {"this_calculation": ["VASP, LAK single point (4 atoms, 75 k-points, spin-polarised, light settings): 26 s on 4 vCPUs (AMD EPYC).", "The learned potential PET-OMat, finite-difference Hessian to precondition DFT's relaxation, 2 runs (4 atoms): 8 s each on 4 vCPUs.", "VASP, LAK relaxation (4 atoms, 400 k-points, 3 steps): 71 s on 4 vCPUs (AMD EPYC).", "VASP, LAK relaxation (4 atoms, 2,025 k-points, 3 steps): 2.0 min on 16 vCPUs (Intel Xeon).", "VASP, LAK single point with band energies (4 atoms, 800 k-points, bands at 153 k-points): 2.0 min on 4 vCPUs (AMD EPYC).", "Together these used 47 vCPU-minutes."]}}